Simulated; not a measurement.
{"formula": "MgZnSeS", "space_group": "R3m", "property": "Pockels effect", "method": {"name": "r²SCAN perturbation theory for χ⁽²⁾, the Raman tensors, the Born charges and the vibrations at Γ, in a clamped cell at 0 K and at low optical frequency", "program": "The DFT code, with our own scripts for combining those by Veithen, Gonze and Ghosez's formula", "known_error": "In our tests on ten bulk crystals with gaps over 1.5 eV in r²SCAN, a main entry was typically 16% from the measured one and 0.6 to 1.3 times it, but three or four times off against films of AlN and GaN, and other entries were rougher."}, "notes": ["r is in Voigt's notation, with x along a and z along c. Symmetry gives the entries that aren't listed, and all change sign in the inverted crystal.", "Each largest value is over all polarisations of the light and directions of the field. The field's sense, which isn't given, is the one that makes r positive, and its parts' signs follow that.", "A field E changes the refractive index n by −n³rE/2.", "The remaining notes are on the crystal's structure and ground state.", "The gap in r²SCAN is typically 20 to 30% too narrow, by our tests."], "structure": {"cell": {"a": 4.011, "c": 19.619}, "sites": [["Mg", "3a", 0, 0, 0], ["Zn", "3a", 0, 0, 0.4923], ["Se", "3a", 0, 0, 0.8683], ["S", "3a", 0, 0, 0.3731]], "relaxed_in": "r²SCAN", "starting_structure": "a calculated one from the Alexandria database"}, "values": {"largest_r_pm_per_V": 1.6, "largest_n3r_pm_per_V": 18.0, "largest_n3r_over_the_permittivity_along_the_field_pm_per_V": 2.3, "of_the_largest_r": {"light_polarised": "at θ = 79° from z and φ = −30° from x", "field": "at θ = 66° from z and φ = −30° from x", "electrons_part_pm_per_V": 1.6, "ions_part_pm_per_V": 0.0, "clamped_permittivity_along_the_field": 7.84, "vibrations_that_give_most": [{"frequency_cm-1": 346, "part_pm_per_V": -0.14, "kinetic_energy": "55% on Mg and 45% on S"}, {"frequency_cm-1": 300, "part_pm_per_V": 0.06, "kinetic_energy": "49% on S and 48% on Mg"}, {"frequency_cm-1": 197, "part_pm_per_V": 0.04, "kinetic_energy": "52% on Zn and 48% on Se"}]}, "r_pm_per_V": {"r22": -1.34, "r33": 1.06, "r13": -0.72, "r51": -0.44}, "electrons_parts_pm_per_V": {"r22": -1.34, "r33": 1.15, "r13": -0.57, "r51": -0.61}, "ions_parts_pm_per_V": {"r22": 0.01, "r33": -0.09, "r13": -0.15, "r51": 0.17}, "refractive_indices_for_light_polarised": {"across c": 2.245, "along c": 2.175}}, "ground_state": {"method": "r²SCAN", "program": "dft", "energy_above_hull_meV_per_atom": 26, "magnetic_order": "none"}, "notes_on_the_results": {"notes": ["The electrons' response keeps r²SCAN's own gap, which is about 2.5 eV on its k-mesh, though a mesh can miss the band edges. The cell is clamped, as above its acoustic resonances, so the part that a piezoelectric strain adds is left out.", "The product n³r is largest for about the same light and field as r.", "The ratio of n³r to the clamped permittivity along the field is largest for about the same light and field as r."]}, "run_times": {"this_property": ["r²SCAN DFPT Raman tensors and χ⁽²⁾ with their ground state (4 atoms, 6×6×6 k-mesh, 12×12×12 k-mesh for the density and further k-points of its own for the field's response): 78 s on 16 vCPUs (AMD EPYC).", "r²SCAN DFPT Γ-point phonons, permittivity and Born charges with their ground state (4 atoms, 196 k-points, further k-points of its own for the field's response): 27 s on 4 vCPUs (AMD EPYC).", "Together these used 23 vCPU-minutes."]}}